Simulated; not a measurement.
{"formula": "FePtP", "space_group": "P4/nmm", "property": "magnetic moments under pressure", "method": {"name": "r²SCAN, from cells of slightly less and more volume with the shape and atoms relaxed, at 0 K", "program": "dft", "known_error": "In our tests of r²SCAN on three strongly magnetic metals, the net moment's fall with pressure was within 12% of the measured one in two of them, but three times too small in YFe₂, and in 29 crystals whose d ln m/d ln V was 1 or more, another meta-GGA found no magnetic order in half, and typically differed by a factor of two in the rest."}, "notes": ["The values leave out spin–orbit coupling.", "The remaining notes are on the crystal's structure and ground state.", "r²SCAN puts the magnetic metals Cr, Fe and Co too low in energy beside many of their compounds, so one that has been made can seem unstable, most of all where that element is among its competing phases.", "In square sheets of Fe in tetrahedra, r²SCAN gives moments that are too large, and often a gap. Real crystals with such sheets are mostly metals, with smaller moments or, as in FeSe and LiFeAs, no magnetic order.", "r²SCAN can give a metal moments that are too large, or that the real one lacks, and can choose the wrong order."], "values": {"log_moment_slope_with_log_volume": 3.37, "hydrostatic_bulk_modulus_GPa": 148}, "structure": {"origin_choice": 2, "cell": {"a": 3.718, "c": 5.683}, "sites": [["Fe", "2a", 0.75, 0.25, 0], ["Pt", "2c", 0.25, 0.25, 0.3899], ["P", "2c", 0.25, 0.25, 0.7868]], "relaxed_in": "r²SCAN", "starting_structure": "a calculated one from the Alexandria database"}, "ground_state": {"method": "r²SCAN", "program": "dft", "energy_above_hull_meV_per_atom": 237, "magnetic_order": "antiferromagnetic"}, "notes_on_the_results": {"notes": ["With 2% less and more volume (steps of 0.02 in ln V), and the shape and atoms relaxed, in the same magnetic order, the pressure changes by +3.13 and −2.77 GPa, which is a bulk modulus of 148 GPa. Each 1% of volume changes a by 0.37% and c by 0.26%.", "The integral of the spin density's size, which is 0.66 μB per atom, changes by −6.97% when squeezed and by +6.51% when stretched, so d ln m/d ln V is 3.37."]}, "run_times": {"this_property": ["r²SCAN relaxation in a fixed cell, 5 runs (12 atoms, 588 k-points, spin-polarised): from 26 s to 41 s (both of those: 2 steps) on 16 vCPUs (AMD EPYC), summing to 2.7 min."]}}